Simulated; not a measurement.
{"formula": "LaPdAg", "space_group": "Pnma", "property": "electron–phonon coupling and superconductivity", "method": {"name": "Harmonic phonons and their coupling to the electrons by linear response in r²SCAN, without spin–orbit coupling, and then the isotropic Eliashberg equations, with an assumed μ* of 0.13, the conventional value (arXiv:cond-mat/9604124), which we take at the phonons' root mean square energy", "program": "dft", "known_error": "In our tests on 39 superconductors it gave 0.3 to 5.5 times the measured transition temperature, and typically 1.3 times, on 20 its λ was typically 1.5 times the value inferred from experiment, and a few metals that hardly superconduct, or don't, got transitions of up to 12 K."}, "notes": ["The mesh of phonons stands for a supercell 11 Å wide. The electrons' smearing of 0.4 eV, with which the phonons were calculated, can hide a weak charge-density wave. For the sums over the Fermi surface, the phonons and their coupling were interpolated onto a much denser mesh.", "A transition temperature of zero means that none was found down to 0.1 K."], "caution": "Some of these results are doubtful; see the notes after them.", "values": {"electron_phonon_coupling_lambda": 0.29, "lambda_by_the_element_that_moves": {"La": 0.1, "Pd": 0.09, "Ag": 0.09}, "three_lowest_branches_share_of_lambda_percent": 15, "most_strongly_coupled_share_of_the_zone_that_gives_half_of_lambda_percent": 44, "superconducting_temperature_K": 0.0, "superconducting_temperature_at_other_mu_star_K": {"0.10": 0, "0.16": 0}, "superconducting_temperature_anisotropic_K": 0.0, "sommerfeld_coefficient_with_phonon_enhancement_mJ_per_K2_per_mol_of_formula_units": 4.2, "states_of_both_spins_at_fermi_level_per_eV_per_atom": 0.47, "plasma_energy_eV": 3.4, "root_mean_square_fermi_speed_1e6_m_per_s": 0.46, "coupling_weighted_logarithmic_mean_phonon_energy_meV": 9.7, "coupling_weighted_root_mean_square_phonon_energy_meV": 11, "lambda_times_mean_square_phonon_energy_meV2": 35, "phonon_energy_below_which_half_of_lambda_lies_meV": 10, "highest_phonon_energy_meV": 18}, "structure": {"cell": {"a": 7.402, "b": 4.199, "c": 8.76}, "sites": [["La", "4c", 0.0585, 0.25, 0.1902], ["Pd", "4c", 0.2343, 0.25, 0.8752], ["Ag", "4c", 0.1229, 0.25, 0.5603]], "relaxed_in": "r²SCAN", "starting_structure": "a guess, made by putting other elements into another crystal's structure, and relaxing or resizing it with learned potentials"}, "ground_state": {"method": "r²SCAN", "program": "dft", "energy_above_hull_meV_per_atom": 0, "magnetic_order": "none"}, "notes_on_the_results": {"notes": ["With an eighth of the points on the mesh for the Fermi surface, λ comes out within 1%. The full mesh's density of states is within 3% of the converged one. The phonons' own mesh wasn't refined. At q = (0, 0, 0.5), q = (0, 0.5, 0.5), q = (0.5, 0, 0), q = (0.5, 0, 0.5), q = (0.5, 0.5, 0) and q = (0.5, 0.5, 0.5) in the reciprocal axes of the cell that is given, where a distortion would double the primitive cell, the phonons are merely interpolated, so an instability there could be missed.", "The remaining notes are on the crystal's structure and ground state.", "Learned potentials relaxed some other structures of this formula and put them higher, and DFT didn't calculate them, so one may still be lower."]}, "run_times": {"this_property": ["r²SCAN single point, 2 runs (12 atoms): 9 s (32 k-points) and 40 s (320 k-points) on 4 vCPUs (Intel Xeon).", "r²SCAN relaxation (12 atoms, 144 k-points, 4 steps): 18 s on 16 vCPUs (Intel Xeon).", "r²SCAN DFPT electron–phonon coupling with its ground state, Boltzmann resistivity and Eliashberg equations (12 atoms, 108 k-points, 4-point q-mesh, 2,048-point fine k- and q-mesh): 1.9 h on 60 vCPUs (Intel Xeon).", "Together these used 111 vCPU-hours."]}}